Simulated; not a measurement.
{"formula": "YAsO3", "space_group": "R3m", "property": "dielectric response", "method": {"name": "r²SCAN perturbation theory, at 0 K", "program": "dft", "known_error": "In our tests against measurements, in r²SCAN, electronic permittivities of main-group and closed-shell compounds were typically 4% too high (65 crystals), and static ones under 20 were 4% off (85, mostly measured at room temperature)."}, "notes": ["The indices and the reflectance, at normal incidence, hold well below the gap and above the vibrations, and the polarisability is by Clausius and Mossotti's relation. A single permittivity is a mean over directions, and the single index and the reflectance follow from the mean electronic permittivity. The principal indices are listed lowest first, and the birefringence is their spread.", "Tensors have x along a and y in the plane of a and b, and a Born tensor is that of the atom at its site's listed position, with a row for each direction of the field.", "The listed frequencies are harmonic, at Γ and transverse, with each degenerate set given once. Stability away from Γ wasn't calculated.", "The static permittivity is for a cell that keeps its shape, so it leaves out any part from a piezoelectric strain.", "The remaining notes are on the crystal's structure and ground state.", "The gap in r²SCAN is typically 20 to 30% too narrow, by our tests."], "values": {"static_permittivity": 7.02, "electronic_permittivity": 3.23, "ionic_permittivity": 3.79, "refractive_index": 1.8, "principal_refractive_indices": [1.743, 1.823, 1.823], "birefringence": 0.08, "reflectance_below_the_gap": 0.081, "electronic_polarisability_Å3_per_formula_unit": 8.84, "static_permittivity_tensor": [[7.61, 0, 0], [0, 7.61, 0], [0, 0, 5.85]], "electronic_permittivity_tensor": [[3.32, 0, 0], [0, 3.32, 0], [0, 0, 3.04]], "born_charges_e": [{"site": "Y", "mean": 3.76, "tensor": [[3.92, 0, 0], [0, 3.92, 0], [0, 0, 3.44]]}, {"site": "As", "mean": 2.28, "tensor": [[2.55, 0, 0], [0, 2.55, 0], [0, 0, 1.73]]}, {"site": "O", "mean": -2.01, "tensor": [[-2.73, 0.99, -0.13], [0.99, -1.59, 0.07], [0.19, -0.11, -1.72]]}], "infrared_active_frequencies_cm-1": [176, 239, 285, 421, 496, 587, 746], "permittivity_that_each_adds": [0.18, 0.49, 1.54, 0.01, 0.44, 1.12, 0.01], "other_optical_frequencies_cm-1": [145], "highest_polar_longitudinal_frequency_cm-1": 749}, "structure": {"cell": {"a": 6.092, "c": 8.114}, "sites": [["Y", "3a", 0, 0, 0], ["As", "3a", 0, 0, 0.3554], ["O", "9b", 0.1922, 0.8078, 0.8983]], "relaxed_in": "r²SCAN", "starting_structure": "a calculated one from the Alexandria database"}, "ground_state": {"method": "r²SCAN", "program": "dft", "energy_above_hull_meV_per_atom": 77, "magnetic_order": "none"}, "notes_on_the_results": {"notes": ["Of the 3.79 that the ions add to the mean permittivity, 1.54 comes from the vibration at 285 cm⁻¹ (kinetic energy 83% O and 16% Y), 1.12 from that at 587 cm⁻¹ (88% O and 11% As) and 0.49 from that at 239 cm⁻¹ (57% Y, 32% As and 11% O). The lowest vibration that adds 0.1 or more is at 176 cm⁻¹ (42% As, 38% Y and 19% O), and adds 0.18. The polar vibrations' mean frequency, weighted by what each adds and taken over inverse squares, is 315 cm⁻¹.", "The lowest optical vibration's kinetic energy is 100% O, and the highest one's 94% O."]}, "run_times": {"this_property": ["r²SCAN DFPT Γ-point phonons, permittivity and Born charges with their ground state (5 atoms, 108 k-points, further k-points of its own for the field's response): 23 s on 4 vCPUs (AMD EPYC)."]}}